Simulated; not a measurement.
{"material": "amorphous SiO₂/largely crystalline HfO₂ with an oxide layer of Sc", "family": "dipole layers between amorphous silica and largely crystalline hafnia", "design": {"dopant": "Sc", "codopant": null, "share": 50}, "added_cations_1e14_per_cm2": {"Sc": 7.26}, "method": "Learned potentials made this structure. NEP89 quenched the two films, and PET-MAD relaxed them, and then, with every mass set to 25 u, melted the middle of the stack at 5000 K, held it at 3200 K for 4.5 ps, cooled it to 1400 K in 9 ps and then to 100 K, and relaxed it. r²SCAN at 500 eV (PAW, Γ point, dipole correction) then relaxed it for up to 12 steps, towards 0.12 eV/Å. Atoms tagged 0 stayed where the potentials put them, and those tagged 2 moved as one body. The undoped stacks' and crystalline oxides' values were calculated beforehand in the DFT code, with the same PAW files. A threshold shift is the vacuum step of a blank, which is the same stack with a layer of HfO₂, less this stack's.", "check_against_measurements": "This method missed its check: for six elements, differences between mean shifts were 0.32 V off, where 0.25 was allowed and predicting no change gives 0.44. That supports a large change's direction, and not its size. The other quantities are unchecked. Measured with Sc alone, in other stacks: −0.05 V for a whole film of its oxide, with fixed charge taken out (Adachi et al., ECS Transactions 11(4), 157, 2007).", "limits": "There is no silicon channel, gate metal or fixed charge, and the layer was put at the interface by hand. The potentials have no explicit long-range electrostatics. PET-MAD's energies favour large dipoles more than r²SCAN's do, so it probably exaggerates differences between layers. The slab's free faces can set its gap. The melt's height is fixed by an assumed volume for each oxide, which the added thickness mostly repeats.", "note": "This is one small glass. Its step scatters from glass to glass by 0.6 to 1.2 V, depending on the layer, so only the mean of many is a prediction. A state's shares are as the DFT code divides it among the atoms, and another division would give other shares.", "zero_of_the_shifts": "The blank only adds HfO₂ to HfO₂, which should shift nothing, yet its vacuum step lies 0.26 ± 0.05 V from that of the stack with no layer, for an unknown cause. So the zero of these shifts is unsure by about that much, and those from the blank were mostly more negative than the measured ones. This layer's mean shift is negative from the blank and positive from the stack with no layer, so the calculation doesn't show which way it moves a threshold.", "threshold_shift_of_all_cells_V": {"mean": -0.062, "standard_error": 0.065, "cells": 127, "mean_from_the_stack_with_no_layer": 0.209}, "r2SCAN": {"vacuum_step_hafnia_less_silica_eV": -0.796, "slab_gap_eV": 4.356, "highest_filled_state_shares": {"Si": 0.0, "O": 0.96, "Hf": 0.04, "Sc": 0.0}, "lowest_empty_state_shares": {"Si": 0.0, "O": 0.39, "Hf": 0.55, "Sc": 0.06}, "threshold_shift_V": 0.175, "largest_force_left_eV_per_angstrom": 0.119, "dopants": {"Sc": {"effective_coordination_number": 4.8, "oxygen_bond_angstrom": 2.068, "share_of_its_oxygens_on_Si": 0.47, "share_of_its_oxygens_on_Hf": 0.6}}, "Si_O_Si_bridges": 38, "oxygens_on_one_Si": 20, "O_O_bonds": 0}, "structure_from_the_learned_potentials": {"cell_angstrom": [10.5, 10.5, 29.0], "elements": "Si O O Si Si O O O O Si O O O Si O Si O Si O O O O Si O Si Si Si Si O O Si O O O Si Si Si Si O O O O Si O O O Si O O O O O O O O Si O O O O O O O O O Si O Si O Si O Si O O O Hf O O Hf O Hf Hf Hf O O Hf Hf O Hf O O O Hf O Hf O O O O O Hf Hf O O Hf O Hf O O O O O O Hf Hf O O Hf O O O O O Hf O Hf O O O Hf O Hf O O O Hf Hf O O Hf O O O O Sc O O Sc Sc O O O O Sc O O O O O Sc Sc O Sc Sc", "tags": "01111010111010101101110001110011001101001000010100111111110111100010000121221121212121122221121111212221221111211112212212112222221221121211212111111111111111111111", "positions_angstrom": [[6.169, 8.598, 8.611], [4.069, 8.126, 13.802], [9.654, 3.186, 9.831], [9.546, 9.95, 11.08], [0.276, 1.943, 15.695], [3.147, 6.063, 6.851], [2.255, 4.931, 10.89], [7.966, 6.501, 6.108], [7.37, 6.628, 10.251], [0.144, 5.924, 13.295], [2.536, 10.473, 13.16], [3.481, 0.656, 8.271], [2.672, 4.468, 16.304], [1.668, 5.991, 7.542], [5.427, 8.237, 10.004], [1.436, 3.488, 6.242], [3.831, 5.553, 13.908], [5.326, 8.742, 14.785], [7.749, 8.847, 8.802], [7.607, 1.788, 18.672], [5.036, 1.012, 10.332], [3.173, 7.154, 11.553], [9.06, 3.06, 6.588], [9.16, 4.525, 7.232], [2.323, 1.757, 8.459], [9.892, 3.576, 11.431], [8.603, 6.722, 15.52], [2.966, 6.209, 10.231], [2.502, 4.258, 5.229], [5.231, 5.897, 5.451], [8.514, 7.63, 9.567], [10.096, 5.126, 11.948], [0.892, 1.212, 8.98], [1.892, 6.64, 9.021], [5.761, 6.748, 10.573], [0.953, 0.29, 13.257], [6.396, 6.218, 6.595], [4.112, 6.764, 12.858], [6.425, 4.864, 7.532], [9.197, 1.808, 7.621], [9.588, 8.412, 10.52], [5.918, 7.503, 7.451], [6.14, 3.351, 6.956], [2.119, 2.193, 6.906], [5.834, 2.175, 8.025], [2.792, 2.764, 9.64], [3.899, 4.96, 5.879], [4.547, 5.869, 9.831], [10.445, 3.09, 5.648], [4.702, 3.563, 6.206], [7.707, 0.854, 14.333], [3.27, 2.905, 12.281], [0.86, 2.876, 11.616], [8.724, 2.862, 12.248], [9.277, 6.446, 14.09], [2.297, 3.352, 11.067], [7.216, 5.902, 15.615], [9.073, 0.582, 9.987], [7.493, 2.953, 6.073], [5.577, 6.548, 12.167], [8.409, 9.992, 12.228], [1.055, 7.229, 13.168], [5.213, 7.828, 16.118], [9.209, 6.753, 8.439], [0.376, 6.528, 6.621], [5.028, 0.92, 8.69], [0.39, 0.088, 11.733], [9.854, 1.72, 9.104], [5.696, 10.062, 8.19], [9.309, 6.097, 6.991], [1.32, 4.409, 7.602], [6.832, 4.585, 16.461], [7.343, 10.096, 21.953], [9.101, 4.167, 20.132], [2.089, 2.36, 23.719], [5.593, 3.732, 22.243], [3.593, 1.982, 18.374], [1.94, 4.055, 20.127], [3.845, 6.315, 23.346], [5.888, 4.16, 19.998], [2.093, 3.73, 22.246], [9.126, 2.673, 17.747], [9.092, 8.982, 22.246], [5.52, 1.293, 19.963], [5.595, 5.17, 23.77], [7.183, 0.138, 19.754], [0.314, 5.401, 19.793], [7.341, 7.57, 21.762], [0.345, 6.317, 23.346], [0.34, 7.569, 21.762], [9.092, 7.612, 23.719], [9.012, 9.549, 20.11], [2.198, 8.268, 17.809], [5.594, 10.42, 23.769], [3.519, 0.786, 16.501], [7.736, 4.343, 17.838], [7.298, 9.476, 18.136], [6.965, 6.929, 18.522], [2.09, 7.61, 23.721], [2.099, 9.097, 19.98], [2.092, 8.981, 22.247], [7.344, 6.317, 23.345], [3.837, 7.569, 21.763], [2.339, 9.605, 16.162], [0.343, 1.068, 23.344], [0.343, 10.095, 21.956], [0.397, 10.267, 19.728], [7.117, 3.268, 15.593], [3.859, 9.817, 18.096], [1.982, 1.073, 20.096], [0.339, 2.318, 21.76], [4.894, 10.278, 15.101], [3.836, 7.1, 18.12], [8.8, 8.083, 18.151], [7.463, 5.363, 19.716], [9.093, 10.42, 23.769], [3.836, 2.318, 21.76], [6.0, 1.701, 15.042], [0.344, 4.846, 21.956], [2.093, 10.419, 23.77], [10.388, 1.573, 18.911], [5.59, 2.362, 23.715], [5.517, 1.392, 16.945], [1.72, 2.603, 18.8], [2.096, 5.169, 23.771], [3.843, 1.068, 23.344], [9.09, 2.362, 23.715], [3.843, 4.845, 21.956], [5.59, 7.611, 23.717], [9.093, 3.732, 22.244], [0.28, 4.076, 18.189], [7.344, 1.068, 23.342], [3.842, 10.094, 21.956], [0.176, 9.67, 14.166], [3.912, 2.234, 15.001], [5.592, 8.982, 22.245], [3.833, 0.27, 19.868], [7.338, 2.321, 21.759], [9.238, 6.686, 19.578], [0.858, 5.28, 16.493], [9.094, 5.17, 23.769], [9.535, 1.178, 16.391], [7.344, 4.847, 21.954], [10.232, 3.471, 15.959], [5.493, 8.286, 18.2], [0.721, 1.689, 14.137], [0.982, 4.908, 14.287], [1.919, 8.496, 14.454], [3.995, 6.069, 16.41], [0.182, 9.043, 18.118], [5.538, 9.287, 20.107], [8.5, 8.291, 15.973], [5.318, 4.613, 16.999], [8.484, 9.565, 14.314], [1.624, 1.785, 16.673], [9.546, 6.305, 16.78], [6.713, 8.68, 14.02], [5.713, 1.683, 12.962], [1.24, 6.432, 18.348], [5.63, 2.734, 18.541], [2.847, 3.826, 14.317], [2.012, 7.074, 16.01], [4.102, 1.077, 12.1], [7.56, 1.34, 12.361]]}, "structure_after_r2SCAN": {"cell_angstrom": [10.5, 10.5, 29.0], "elements": "Si O O Si Si O O O O Si O O O Si O Si O Si O O O O Si O Si Si Si Si O O Si O O O Si Si Si Si O O O O Si O O O Si O O O O O O O O Si O O O O O O O O O Si O Si O Si O Si O O O Hf O O Hf O Hf Hf Hf O O Hf Hf O Hf O O O Hf O Hf O O O O O Hf Hf O O Hf O Hf O O O O O O Hf Hf O O Hf O O O O O Hf O Hf O O O Hf O Hf O O O Hf Hf O O Hf O O O O Sc O O Sc Sc O O O O Sc O O O O O Sc Sc O Sc Sc", "tags": "01111010111010101101110001110011001101001000010100111111110111100010000121221121212121122221121111212221221111211112212212112222221221121211212111111111111111111111", "positions_angstrom": [[6.169, 8.598, 8.611], [4.043, 8.003, 13.713], [9.624, 3.182, 9.785], [9.556, 9.903, 10.996], [0.241, 1.809, 15.522], [3.147, 6.063, 6.851], [2.303, 4.905, 10.883], [7.966, 6.501, 6.108], [7.376, 6.61, 10.229], [0.149, 5.833, 13.175], [2.535, 10.354, 13.065], [3.481, 0.656, 8.271], [2.639, 4.302, 16.178], [1.668, 5.991, 7.542], [5.443, 8.217, 10.008], [1.436, 3.488, 6.242], [3.807, 5.433, 13.832], [5.332, 8.605, 14.643], [7.749, 8.847, 8.802], [7.58, 1.584, 18.506], [5.051, 0.985, 10.324], [3.202, 7.124, 11.492], [9.06, 3.06, 6.588], [9.16, 4.525, 7.232], [2.323, 1.757, 8.459], [9.883, 3.521, 11.381], [8.584, 6.591, 15.373], [2.985, 6.18, 10.187], [2.502, 4.258, 5.229], [5.231, 5.897, 5.451], [8.509, 7.617, 9.555], [10.071, 5.076, 11.83], [0.892, 1.212, 8.98], [1.892, 6.64, 9.021], [5.763, 6.704, 10.531], [0.955, 0.174, 13.139], [6.396, 6.218, 6.595], [4.105, 6.643, 12.788], [6.425, 4.864, 7.532], [9.197, 1.808, 7.621], [9.637, 8.376, 10.447], [5.918, 7.503, 7.451], [6.14, 3.351, 6.956], [2.119, 2.193, 6.906], [5.834, 2.175, 8.025], [2.824, 2.792, 9.584], [3.899, 4.96, 5.879], [4.556, 5.851, 9.747], [10.445, 3.09, 5.648], [4.702, 3.563, 6.206], [7.689, 0.709, 14.177], [3.265, 2.824, 12.22], [0.865, 2.841, 11.526], [8.75, 2.764, 12.201], [9.29, 6.384, 13.952], [2.31, 3.324, 11.022], [7.222, 5.732, 15.445], [9.055, 0.573, 9.953], [7.493, 2.953, 6.073], [5.571, 6.42, 12.11], [8.403, 9.9, 12.116], [1.078, 7.112, 13.001], [5.217, 7.673, 15.96], [9.209, 6.753, 8.439], [0.376, 6.528, 6.621], [5.028, 0.92, 8.69], [0.411, 0.025, 11.613], [9.854, 1.72, 9.104], [5.696, 10.062, 8.19], [9.309, 6.097, 6.991], [1.32, 4.409, 7.602], [6.835, 4.425, 16.303], [7.312, 9.802, 21.75], [9.071, 3.915, 19.939], [2.058, 2.066, 23.516], [5.562, 3.438, 22.041], [3.569, 1.778, 18.189], [1.908, 3.807, 19.942], [3.814, 6.021, 23.144], [5.857, 3.937, 19.809], [2.062, 3.436, 22.043], [9.077, 2.486, 17.585], [9.061, 8.688, 22.043], [5.491, 1.059, 19.769], [5.564, 4.876, 23.567], [7.152, -0.081, 19.576], [0.286, 5.168, 19.628], [7.31, 7.276, 21.559], [0.314, 6.023, 23.144], [0.309, 7.275, 21.559], [9.062, 7.317, 23.517], [8.978, 9.299, 19.912], [2.167, 8.069, 17.657], [5.564, 10.126, 23.566], [3.501, 0.604, 16.328], [7.724, 4.183, 17.682], [7.257, 9.28, 17.959], [6.935, 6.724, 18.372], [2.059, 7.316, 23.519], [2.067, 8.866, 19.792], [2.061, 8.687, 22.045], [7.314, 6.022, 23.143], [3.806, 7.275, 21.56], [2.306, 9.442, 16.026], [0.312, 0.773, 23.141], [0.312, 9.8, 21.753], [0.359, 10.06, 19.544], [7.166, 3.094, 15.47], [3.851, 9.611, 17.916], [1.953, 0.84, 19.869], [0.308, 2.024, 21.557], [4.879, 10.141, 14.917], [3.807, 6.898, 17.94], [8.769, 7.883, 18.009], [7.441, 5.154, 19.561], [9.062, 10.126, 23.567], [3.805, 2.024, 21.558], [6.014, 1.559, 14.916], [0.314, 4.552, 21.754], [2.062, 10.125, 23.567], [10.353, 1.356, 18.708], [5.559, 2.068, 23.512], [5.506, 1.186, 16.79], [1.688, 2.386, 18.592], [2.065, 4.874, 23.568], [3.812, 0.774, 23.142], [9.059, 2.068, 23.513], [3.812, 4.551, 21.753], [5.56, 7.317, 23.515], [9.062, 3.438, 22.041], [0.252, 3.876, 18.017], [7.313, 0.774, 23.14], [3.811, 9.8, 21.753], [0.16, 9.55, 14.014], [3.906, 2.077, 14.857], [5.561, 8.688, 22.042], [3.804, 0.037, 19.693], [7.307, 2.027, 21.556], [9.209, 6.444, 19.407], [0.826, 5.115, 16.352], [9.063, 4.876, 23.567], [9.503, 1.019, 16.194], [7.313, 4.553, 21.751], [10.204, 3.328, 15.787], [5.466, 8.079, 18.034], [0.708, 1.579, 13.972], [0.962, 4.787, 14.144], [1.896, 8.355, 14.328], [3.98, 5.899, 16.227], [0.154, 8.831, 17.952], [5.512, 9.052, 19.927], [8.452, 8.147, 15.84], [5.306, 4.441, 16.786], [8.47, 9.43, 14.185], [1.599, 1.63, 16.474], [9.52, 6.154, 16.632], [6.698, 8.543, 13.845], [5.73, 1.651, 12.861], [1.218, 6.225, 18.201], [5.592, 2.513, 18.37], [2.82, 3.667, 14.22], [1.982, 6.907, 15.856], [4.104, 0.994, 12.092], [7.55, 1.254, 12.217]]}, "run_times": ["melt and quench of 2 cells with the learned potential PET-MAD, 64 runs (164 atoms): 3,988 to 5,623 s each on 4 vCPUs (AMD EPYC).", "r²SCAN relaxation, 127 runs (164 atoms): 100 to 1,087 s each on 16 vCPUs (AMD EPYC, Intel Xeon).", "HSE06 single point, 4 runs (164 atoms): 388 to 533 s each on 16 vCPUs (AMD EPYC)."]}